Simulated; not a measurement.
{"formula": "MnNb2S6", "space_group": "C2/m", "property": "relaxed structure and formation energy", "method": {"name": "r²SCAN+rVV10", "program": "dft", "known_error": "On layered crystals in our tests, it missed measured formation enthalpies by 0.08 eV per atom and volumes by 1.9% on average. Its competing phases and elements may have used any of our builds. Put on one zero, their energies agreed within 0.13 meV per atom in nine of ten, but about one magnetic run in fifty ended in another state."}, "notes": ["A learned potential took the relaxation's first steps, and DFT finished it. No distortion of lower symmetry was looked for, except any that an order of spins or orbitals brings, so the crystal may be unstable against one.", "The hull is built from a list of measured and predicted phases of these elements, in the same method. Most of those were relaxed by a learned potential and then loosely by DFT, which in a few left the potential's cell as it was.", "In our tests the cohesive energies of 22 transition metals missed by 0.4 eV per atom on average, and a compound carries its elements' errors in proportion.", "A label such as S1 counts that element's sites, in the structure's order.", "The formation energy is relative to antiferromagnetic δ-Mn (lower in r²SCAN+rVV10 than its usual form), bcc Nb and orthorhombic S₈.", "Our list of phases has no other structure of this formula, so none was compared.", "Its gap is called direct or indirect in the zone of the magnetic cell, which is twice as large as the crystal's primitive cell and folds its bands.", "r²SCAN+rVV10 can choose the wrong magnetic order, or give one to a crystal that really has none."], "caution": "Some of these results are doubtful; see the notes after them.", "structure": {"cell": {"a": 12.068, "b": 3.291, "c": 9.931, "beta": 117.37}, "sites": [["Mn", "2a", 0, 0, 0], ["Nb", "4i", 0.3208, 0, 0.7106], ["S", "4i", 0.0063, 0, 0.2331], ["S", "4i", 0.2121, 0, 0.1227], ["S", "4i", 0.3367, 0, 0.458]], "relaxed_in": "r²SCAN+rVV10", "before_relaxation": {"source": "a calculated one from the Alexandria database", "space_group": "C2/m", "cell": {"a": 13.52, "b": 3.299, "c": 10.473, "beta": 122.08}, "sites": [["Mn", "2a", 0, 0, 0], ["Nb", "4i", 0.3244, 0, 0.7112], ["S", "4i", 0.0149, 0, 0.2276], ["S", "4i", 0.1989, 0, 0.1264], ["S", "4i", 0.3275, 0, 0.4638]]}}, "values": {"formation_energy_eV_per_atom": -1.027, "energy_above_hull_meV_per_atom": 77, "cohesive_energy_eV_per_atom": 4.97, "band_gap_eV": 0.14, "gap_is_direct": false, "least_direct_gap_eV": 0.19, "density_g_per_cm3": 4.11, "volume_Å3_per_atom": 19.46, "magnetic_order": "antiferromagnetic", "kind_of_order_is_decided_in_this_method": true, "net_moment_μB_per_formula_unit": 0.0, "dimensions_of_bonding": 2, "is_polar": false, "nearest_neighbours_Å": {"Mn–S": 2.27, "Nb–S": 2.49}, "neighbours": {"Mn": "4 S (2 at 2.27 and 2 at 2.28 Å) and 4 Nb at 3.15 Å [MnS₄ square]", "Nb": "7 S (4 at 2.49, 2 at 2.51 and 1 at 2.60 Å) and 2 Mn at 3.15 Å", "S1": "1 Mn at 2.28 Å and 2 Nb at 2.51 Å", "S2": "1 Mn at 2.27 Å and 2 Nb at 2.49 Å", "S3": "3 Nb (2 at 2.49 and 1 at 2.60 Å)"}, "shortest_distances_of_other_pairs_Å": {"Mn–Mn": 3.29, "Nb–Nb": 3.29}, "lowest_mixture_of_other_formulas": [{"formula": "MnNb4S8", "space_group": "P6_3/mmc", "share_of_atoms": 0.481, "formation_energy_eV_per_atom": -1.325, "structure_is_from": "the Materials Project"}, {"formula": "NbS3", "space_group": "P2_1/m", "share_of_atoms": 0.296, "formation_energy_eV_per_atom": -0.973, "structure_is_from": "the Materials Project"}, {"formula": "MnS2", "space_group": "P-3m1", "share_of_atoms": 0.222, "formation_energy_eV_per_atom": -0.8, "structure_is_by_analogy": true}], "energy_above_that_mixture_meV_per_atom": 77}, "notes_on_the_results": {"notes": ["Through its 4 S, Mn shares edges with 4 Nb. Through its 7 S, Nb shares faces with 2 Nb, and edges with 2 Mn and 2 Nb.", "The strongest bonds, judged by their lengths, form layers, and the shortest contact between those is S–S at 3.40 Å.", "Calculated moments can open a gap as narrow as this crystal's in one that is really a metal, as r²SCAN's do in TaSe₂, though a real gap may also be wider."]}, "run_times": {"relaxation_and_ground_state": ["The learned potential PET-OMat, first guess at the structure, which DFT may not use (9 atoms): 8 s on 4 vCPUs (Intel Xeon).", "r²SCAN+rVV10 single point (9 atoms, 54 k-points, spin-polarised): 9 s on 4 vCPUs (AMD EPYC).", "r²SCAN+rVV10 single point, 19 runs (spin-polarised, light settings): from 9 s (9 atoms, 270 k-points) to 45 s (36 atoms, 72 k-points) on 16 vCPUs (AMD EPYC), summing to 5.0 min.", "r²SCAN+rVV10 relaxation, 5 runs (spin-polarised): from 14 s (9 atoms, 225 k-points, 2 steps) to 45 s (18 atoms, 120 k-points, 7 steps) on 16 vCPUs (AMD EPYC), summing to 2.2 min.", "r²SCAN+rVV10 single point with band energies, 3 runs (18 atoms, 120 k-points, spin-polarised): from 22 s (bands at 15 k-points) to 49 s (bands at 226 k-points) on 16 vCPUs (AMD EPYC), summing to 1.9 min.", "Together these used 2.5 vCPU-hours."]}}